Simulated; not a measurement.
{"formula": "LaUPu2O8", "space_group": "Pmmm", "property": "orbital make-up of the electronic states", "method": {"name": "r²SCAN+U (U = 1 eV on uranium and 1 eV on Pu), with Löwdin's projections of the states", "program": "dft", "known_error": "We haven't tested it with a U on an f shell, and without a U another choice of orbitals often changes a share by 10 to 60% of itself, and typically moves a centre by 0.1 eV, or by 0.3 for an early metal's d and 0.7 for a metal's p."}, "notes": ["The DFT code projects the states on free atoms' orbitals, made orthogonal by Löwdin's method, and our own script averages over energy, so counts and shares are approximate.", "A shell's centre is the mean energy of the middle 80% of its filled states, over all its element's atoms, and its marks are the means around their 10% and 90% points. Its count includes its share of the bonds, so a formally empty shell has one too.", "What a shell has below the lowest energy that is counted, as in the 2s bands of N, O and F, is left out, so its count can be short.", "Energies are from the valence-band top, and states are counted down to −12 eV. A shell may have gaps between its marks, so its centre is a mean and needn't be a level. Weight in a distant band can pull a mark far out, and the centre too.", "The U lowers the filled states of the shell that it acts on and raises the empty ones, so these figures depend on its size.", "In reality the 5f states of U and Pu are much changed by spin–orbit coupling and by correlation, which are left out, so their figures are only a rough guide.", "The shares of the highest filled and the lowest empty state are means over any states that are degenerate with them. Those within 0.3 eV can differ, since a flatter band nearby can outweigh that state.", "The rest of the states lies in shells that aren't named, such as most elements' outer s, or in no orbital, as between the atoms. Most metals' empty p shells aren't projected on, so their neighbours' counts and shares take in part of that weight.", "The d shells of La, U and Pu are wide enough to take in part of the neighbours' states, so their weight in the filled states can be too high.", "The f shell of La is empty in the free atom, so its count is mixed in from other states, and its weight in the filled states depends much on the projection.", "The remaining notes are on the crystal's structure and ground state.", "The ground state's moments on uranium and plutonium are the spins alone, without the orbital moments that spin–orbit coupling brings. The real moments on uranium and plutonium, and their order, may be quite different, or they may vanish.", "In our tests on UO₂, CeO₂ and CeF₃, the gap in r²SCAN+U was about 1 to 3 eV too narrow (against the measured gaps in Chen and Kaltsoyannis, J. Phys. Chem. C 126, 11426, 2022; Lukens et al., Chemical Science, 2023; and Itoh et al., Journal of Luminescence, 2009).", "r²SCAN+U can choose the wrong magnetic order, or give one to a crystal that really has none."], "caution": "The crystal's structure or ground state is in some doubt; see the notes after the results.", "structure": {"cell": {"a": 3.972, "b": 5.443, "c": 7.555}, "sites": [["La", "1a", 0, 0, 0], ["U", "1c", 0, 0, 0.5], ["Pu", "2t", 0.5, 0.5, 0.2524], ["O", "2o", 0.5, 0.2676, 0], ["O", "2p", 0.5, 0.2411, 0.5], ["O", "4u", 0, 0.2521, 0.2728]], "relaxed_in": "r²SCAN+U (U = 1 eV on uranium and 1 eV on Pu)", "starting_structure": "a calculated one from the Alexandria database"}, "values": {"filled_shells": {"La 5d": {"electrons_per_atom": 1.1, "centre_eV": -3.65, "lower_mark_eV": -4.9, "upper_mark_eV": -2.1}, "La 4f": {"electrons_per_atom": 0.2, "centre_eV": -2.45, "lower_mark_eV": -4.0, "upper_mark_eV": -1.4}, "U 6d": {"electrons_per_atom": 1.5, "centre_eV": -4.53, "lower_mark_eV": -5.4, "upper_mark_eV": -2.7}, "U 5f": {"electrons_per_atom": 2.5, "centre_eV": -1.93, "lower_mark_eV": -4.0, "upper_mark_eV": 0.0}, "Pu 6d": {"electrons_per_atom": 1.3, "centre_eV": -4.09, "lower_mark_eV": -5.2, "upper_mark_eV": -2.5}, "Pu 5f": {"electrons_per_atom": 4.7, "centre_eV": -2.05, "lower_mark_eV": -3.6, "upper_mark_eV": -1.1}, "O 2p": {"electrons_per_atom": 4.7, "centre_eV": -3.19, "lower_mark_eV": -4.9, "upper_mark_eV": -1.6}}, "shares_within_0.3_eV_of_the_valence_band_top_percent": {"U 5f": 76, "O 2p": 19, "Pu 5f": 3, "Pu 6d": 1, "the rest": 2}, "shares_within_0.3_eV_of_the_conduction_band_bottom_percent": {"Pu 5f": 85, "U 5f": 8, "O 2p": 4, "Pu 6d": 1, "La 5d": 1, "the rest": 1}, "shares_of_the_highest_filled_state_percent": {"U 5f": 74, "O 2p": 22, "Pu 5f": 2, "the rest": 2}, "shares_of_the_lowest_empty_state_percent": {"Pu 5f": 77, "U 5f": 16, "O 2p": 2, "La 5d": 2, "Pu 6d": 2, "the rest": 1}}, "ground_state": {"method": "r²SCAN+U", "program": "dft", "energy_above_hull_meV_per_atom": 29, "magnetic_order": "antiferromagnetic"}, "notes_on_the_results": {"notes": ["The remaining notes are on the crystal's structure and ground state.", "An order of the f orbitals shifts atoms by up to 0.02 Å, which is averaged out in the structure that is given.", "The electrons with a U may settle in several states, and this is the lowest that a search found in this cell."]}, "run_times": {"this_property": ["r²SCAN+U single point with density of states (24 atoms, 100 k-points, 800-point k-mesh for the density of states, spin-polarised): 8.2 min on 16 vCPUs (Intel Xeon)."]}}